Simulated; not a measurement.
{"formula": "TaSeO5", "space_group": "P1", "property": "second-order optical susceptibility", "method": {"name": "r²SCAN perturbation theory to third order, for the electrons at low frequency with the ions held", "program": "The DFT code, with our own scripts for the figures over directions", "known_error": "In our tests on 17 crystals with gaps over 1.5 eV in r²SCAN, a main entry was typically 15% from the one measured with infrared light and at worst 3 times it, in NaNO₂, and small entries were far rougher."}, "notes": ["The response has local fields but no excitons, and keeps r²SCAN's own gap, which is about 3.7 eV on its k-mesh, though a mesh can miss the band edges.", "d is half of χ⁽²⁾, in Voigt's notation with x along a and y in the plane of a and b. Symmetry, and Kleinman's at low frequency, gives the entries that aren't listed, and all change sign in the inverted crystal.", "A powder's d is Kurtz and Perry's root mean square over orientations, which ignores phase matching. The largest d is a size, without its sign.", "Miller's ratio is the powder's d over the cube of the mean linear susceptibility.", "The values leave out spin–orbit coupling.", "The remaining notes are on the crystal's structure and ground state.", "In a wide-gap oxide of Ti, V, Nb, Ta, Mo or W, the gap in r²SCAN is typically 0 to 15% below the measured edge of absorption, by our tests."], "values": {"powder_d_pm_per_V": 2.92, "largest_d_with_pump_and_harmonic_polarised_alike_pm_per_V": 4.71, "light_polarised_for_that_d": "at θ = 61° from z and φ = −158° from x", "d_pm_per_V": {"d22": -3.77, "d11": 1.86, "d13": 1.7, "d31": -1.57, "d12": 1.56, "d16": 1.42, "d23": -0.9, "d32": -0.48, "d14": -0.26, "d33": 0.12}, "refractive_indices_for_light_polarised": {"at θ = 80° from z and φ = 146° from x": 1.842, "at θ = 61° from z and φ = −118° from x": 1.869, "at θ = 31° from z and φ = 38° from x": 1.925}, "miller_ratio_pm_per_V": 0.18}, "structure": {"cell": {"a": 5.283, "b": 6.853, "c": 7.199, "alpha": 104.32, "beta": 111.78, "gamma": 104.52}, "sites": [["Ta", "1a", 0, 0, 0], ["Ta", "1a", 0.4033, 0.5065, 0.5097], ["Se", "1a", 0.4036, 0.1203, 0.7352], ["Se", "1a", 0.5758, 0.8408, 0.2468], ["O", "1a", 0.1109, 0.5727, 0.5155], ["O", "1a", 0.2239, 0.1607, 0.8874], ["O", "1a", 0.229, 0.2152, 0.2868], ["O", "1a", 0.272, 0.833, 0.0527], ["O", "1a", 0.5104, 0.3721, 0.7348], ["O", "1a", 0.4649, 0.6073, 0.276], ["O", "1a", 0.7304, 0.053, 0.4652], ["O", "1a", 0.7217, 0.1501, 0.9455], ["O", "1a", 0.7427, 0.7656, 0.7288], ["O", "1a", 0.789, 0.8129, 0.1313]], "relaxed_in": "r²SCAN", "starting_structure": "a calculated one from the Alexandria database"}, "ground_state": {"method": "r²SCAN", "program": "dft", "energy_above_hull_meV_per_atom": 88, "magnetic_order": "none"}, "run_times": {"this_property": ["r²SCAN DFPT Raman tensors and χ⁽²⁾ with their ground state (14 atoms, 3×3×3 k-mesh, 36-point k-mesh for the density and further k-points of its own for the field's response): 3.5 min on 16 vCPUs (Intel Xeon)."]}}